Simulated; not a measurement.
{"material": "amorphous Al₀.₇Zr₀.₃O₁N₀.₄₃ on GaN", "family": "amorphous insulators on GaN and silicon carbide", "design": {"channel": "GaN", "host": "Al", "guest": "Zr", "share": 0.3, "nitrogen": 0.3}, "what": "one periodic stack of amorphous Al₀.₇Zr₀.₃O₁N₀.₄₃ and GaN(0001), with two interfaces", "formula": "Al37Ga120Zr16H18N145O59", "method": "Quenched from the melt with the learned potential PET-MAD, and partly relaxed in r²SCAN with the channel's inner planes held. The barriers use this stack's line-up, HSE06 edges for the channel, and dielectric-dependent PBE0 edges for the vibrating glass. The channel is two mirrored halves, whose backs are capped with hydrogen and face each other across a gap.", "check_against_measurements": {"summary": "Barriers for holes were compared with 18 photoemission values from three groups, mostly of simple oxides on GaN. A change of insulator within one group's values was 0.63 eV off, against 1.03 eV for predicting no change, but among the metal oxides alone it was hardly better than predicting no change. Barriers for electrons failed the same check (1.6 eV off, no better than no change), and oxynitrides, the interface's own dipole and the other properties are unchecked.", "properties": {"barrier for holes": {"bar": "missed, with an error in a change of 0.63 eV, where 0.5 was allowed and predicting no change gives 1.03", "least_change_taken_as_resolved": "0.65 eV"}}, "failed": {"barrier for electrons": "an error in a change of 1.63 eV, against a bar of 0.50 and 1.60 for predicting no change"}}, "known_limit": "Against 12 measured cases on GaN and SiC, ten of this method's conduction edges were within about 0.8 eV, as often high as low. MgO's was about 3 eV too low, and that of an oxide of Al and Ti 1.5 eV too high. So a change in the barrier for electrons between insulators was no better than predicting none.", "caveats": ["By our own rule, a cell is partly crystallised if its cations' strongest Bragg peak is over half a perfect crystal's. Glassy ones have 0.15 to 0.4 of it, and some lie between.", "The hybrid's gaps of these glasses can miss those of real films by about 2 eV either way. Silica's is 9.9 eV against a measured 8.9 (Afanas'ev and Stesmans, 2000), and MgO's barriers on GaN are 2.3 eV for holes and 0.1 for electrons, against a measured 1.2 and 2.8 (Supardan and colleagues, 2019)."], "against_photoemission": "This very pair wasn't compared. In the check's Al₂O₃ on GaN, the insulator's conduction edge over the channel's valence edge is 0.13 eV above the median of 3 series of measurements (whose values span 0.8 eV), and the barrier for holes is within 0.1 eV of the median of 2 series of measurements (whose values span 0.8 eV). Nitrogen moves the valence edge, and this design may miss by another amount.", "quench_ps": 13.8, "partly_crystallised": false, "strongest_bragg_peak_of_the_cations": 0.208, "barriers_ev": {"electrons": 1.491, "holes": 0.355}, "r2scan_gap_at_one_k_point_ev": 1.897, "largest_force_left_ev_angstrom": 0.101, "structure_from_learned_potential": {"lattice_angstrom": [[9.567, 5.524, 0.0], [-9.567, 5.524, 0.0], [0.0, 0.0, 46.278]], "sites_fractional": [["Ga", 0.0085, 0.5084, 0.6091], ["Ga", 0.1743, 0.8434, 0.6019], ["Ga", 0.0067, 0.0119, 0.6067], ["Ga", 0.1739, 0.342, 0.6037], ["Ga", 0.3382, 0.6694, 0.6093], ["Ga", 0.339, 0.1722, 0.6039], ["Ga", 0.5065, 0.5053, 0.6088], ["Ga", 0.6708, 0.8368, 0.606], ["Ga", 0.5048, 0.0099, 0.6083], ["Ga", 0.6755, 0.3464, 0.602], ["Ga", 0.8457, 0.6801, 0.6068], ["Ga", 0.8329, 0.1742, 0.6061], ["N", 0.1754, 0.6727, 0.5928], ["N", 0.343, 0.0087, 0.5909], ["N", 0.1712, 0.1728, 0.5919], ["N", 0.343, 0.5087, 0.5926], ["N", 0.5019, 0.8389, 0.5942], ["N", 0.5039, 0.3418, 0.5917], ["N", 0.6723, 0.6703, 0.5928], ["N", 0.8375, 0.0074, 0.5929], ["N", 0.6678, 0.1736, 0.5912], ["N", 0.847, 0.5136, 0.592], ["N", 0.0059, 0.8462, 0.5915], ["N", 0.0027, 0.3395, 0.5931], ["Ga", 0.1681, 0.666, 0.5506], ["Ga", 0.3359, 0.0015, 0.5494], ["Ga", 0.1665, 0.1666, 0.5497], ["Ga", 0.336, 0.5024, 0.5505], ["Ga", 0.4993, 0.8337, 0.5513], ["Ga", 0.5002, 0.3352, 0.5498], ["Ga", 0.667, 0.6664, 0.5507], ["Ga", 0.8338, 0.0008, 0.5505], ["Ga", 0.6661, 0.1663, 0.5497], ["Ga", 0.8367, 0.503, 0.5501], ["Ga", 0.9996, 0.8347, 0.5497], ["Ga", 0.9994, 0.3343, 0.5506], ["N", 0.0, 0.5, 0.5363], ["N", 0.1667, 0.8333, 0.5363], ["N", 0.0, 0.0, 0.5363], ["N", 0.1667, 0.3333, 0.5363], ["N", 0.3333, 0.6667, 0.5363], ["N", 0.3333, 0.1667, 0.5363], ["N", 0.5, 0.5, 0.5363], ["N", 0.6667, 0.8333, 0.5363], ["N", 0.5, 0.0, 0.5363], ["N", 0.6667, 0.3333, 0.5363], ["N", 0.8333, 0.6667, 0.5363], ["N", 0.8333, 0.1667, 0.5363], ["Ga", 0.0, 0.5, 0.494], ["Ga", 0.1667, 0.8333, 0.494], ["Ga", 0.0, 0.0, 0.494], ["Ga", 0.1667, 0.3333, 0.494], ["Ga", 0.3333, 0.6667, 0.494], ["Ga", 0.3333, 0.1667, 0.494], ["Ga", 0.5, 0.5, 0.494], ["Ga", 0.6667, 0.8333, 0.494], ["Ga", 0.5, 0.0, 0.494], ["Ga", 0.6667, 0.3333, 0.494], ["Ga", 0.8333, 0.6667, 0.494], ["Ga", 0.8333, 0.1667, 0.494], ["N", 0.1667, 0.6667, 0.4802], ["N", 0.3333, 1.0, 0.4802], ["N", 0.1667, 0.1667, 0.4802], ["N", 0.3333, 0.5, 0.4802], ["N", 0.5, 0.8333, 0.4802], ["N", 0.5, 0.3333, 0.4802], ["N", 0.6667, 0.6667, 0.4802], ["N", 0.8333, 1.0, 0.4802], ["N", 0.6667, 0.1667, 0.4802], ["N", 0.8333, 0.5, 0.4802], ["N", 0.0, 0.8333, 0.4802], ["N", 1.0, 0.3333, 0.4802], ["Ga", 0.1667, 0.6667, 0.4379], ["Ga", 0.3333, 1.0, 0.4379], ["Ga", 0.1667, 0.1667, 0.4379], ["Ga", 0.3333, 0.5, 0.4379], ["Ga", 0.5, 0.8333, 0.4379], ["Ga", 0.5, 0.3333, 0.4379], ["Ga", 0.6667, 0.6667, 0.4379], ["Ga", 0.8333, 1.0, 0.4379], ["Ga", 0.6667, 0.1667, 0.4379], ["Ga", 0.8333, 0.5, 0.4379], ["Ga", 0.0, 0.8333, 0.4379], ["Ga", 1.0, 0.3333, 0.4379], ["N", 0.0, 0.5, 0.4241], ["N", 0.1667, 0.8333, 0.4241], ["N", 0.0, 0.0, 0.4241], ["N", 0.1667, 0.3333, 0.4241], ["N", 0.3333, 0.6667, 0.4241], ["N", 0.3333, 0.1667, 0.4241], ["N", 0.5, 0.5, 0.4241], ["N", 0.6667, 0.8333, 0.4241], ["N", 0.5, 0.0, 0.4241], ["N", 0.6667, 0.3333, 0.4241], ["N", 0.8333, 0.6667, 0.4241], ["N", 0.8333, 0.1667, 0.4241], ["Ga", 0.0, 0.5, 0.3818], ["Ga", 0.1667, 0.8333, 0.3818], ["Ga", 0.0, 0.0, 0.3818], ["Ga", 0.1667, 0.3333, 0.3818], ["Ga", 0.3333, 0.6667, 0.3818], ["Ga", 0.3333, 0.1667, 0.3818], ["Ga", 0.5, 0.5, 0.3818], ["Ga", 0.6667, 0.8333, 0.3818], ["Ga", 0.5, 0.0, 0.3818], ["Ga", 0.6667, 0.3333, 0.3818], ["Ga", 0.8333, 0.6667, 0.3818], ["Ga", 0.8333, 0.1667, 0.3818], ["N", 0.1667, 0.6667, 0.368], ["N", 0.3333, 1.0, 0.368], ["N", 0.1667, 0.1667, 0.368], ["N", 0.3333, 0.5, 0.368], ["N", 0.5, 0.8333, 0.368], ["N", 0.5, 0.3333, 0.368], ["N", 0.6667, 0.6667, 0.368], ["N", 0.8333, 1.0, 0.368], ["N", 0.6667, 0.1667, 0.368], ["N", 0.8333, 0.5, 0.368], ["N", 0.0, 0.8333, 0.368], ["N", 1.0, 0.3333, 0.368], ["H", 0.3333, 1.0, 0.3459], ["H", 0.1667, 0.1667, 0.3459], ["H", 0.3333, 0.5, 0.3459], ["H", 0.5, 0.8333, 0.3459], ["H", 0.6667, 0.6667, 0.3459], ["H", 0.6667, 0.1667, 0.3459], ["H", 0.8333, 0.5, 0.3459], ["H", 0.0, 0.8333, 0.3459], ["H", 1.0, 0.3333, 0.3459], ["Ga", 0.0033, 0.4989, 0.0018], ["Ga", 0.1674, 0.8325, 0.9967], ["Ga", 0.9996, 0.9949, 0.9958], ["Ga", 0.1653, 0.327, 0.0022], ["Ga", 0.3353, 0.665, 0.0004], ["Ga", 0.333, 0.1623, 0.9988], ["Ga", 0.5022, 0.5002, 0.0014], ["Ga", 0.6622, 0.829, 0.9977], ["Ga", 0.5012, 0.0022, 0.9979], ["Ga", 0.6727, 0.3335, 0.0013], ["Ga", 0.8342, 0.6637, 0.0015], ["Ga", 0.8319, 0.1628, 0.0026], ["N", 0.1678, 0.6677, 0.0136], ["N", 0.333, 0.9974, 0.0129], ["N", 0.1645, 0.1582, 0.0137], ["N", 0.3321, 0.4954, 0.0146], ["N", 0.5011, 0.8348, 0.0134], ["N", 0.502, 0.3309, 0.0131], ["N", 0.6665, 0.6671, 0.0141], ["N", 0.8336, 0.9959, 0.0122], ["N", 0.6695, 0.1668, 0.0149], ["N", 0.8372, 0.4998, 0.015], ["N", 0.002, 0.8335, 0.0127], ["N", 0.9992, 0.329, 0.0144], ["Ga", 0.1674, 0.6682, 0.0558], ["Ga", 0.3333, 0.9992, 0.0552], ["Ga", 0.1661, 0.1641, 0.0558], ["Ga", 0.3334, 0.4999, 0.0565], ["Ga", 0.5008, 0.8343, 0.0555], ["Ga", 0.4997, 0.3325, 0.0559], ["Ga", 0.6666, 0.6674, 0.0562], ["Ga", 0.8338, 0.9984, 0.0554], ["Ga", 0.6663, 0.1661, 0.0566], ["Ga", 0.8338, 0.5002, 0.0568], ["Ga", 0.0016, 0.8345, 0.0552], ["Ga", 0.9999, 0.3329, 0.0569], ["N", 0.0, 0.5, 0.07], ["N", 0.1667, 0.8333, 0.07], ["N", 0.0, 0.0, 0.07], ["N", 0.1667, 0.3333, 0.07], ["N", 0.3333, 0.6667, 0.07], ["N", 0.3333, 0.1667, 0.07], ["N", 0.5, 0.5, 0.07], ["N", 0.6667, 0.8333, 0.07], ["N", 0.5, 0.0, 0.07], ["N", 0.6667, 0.3333, 0.07], ["N", 0.8333, 0.6667, 0.07], ["N", 0.8333, 0.1667, 0.07], ["Ga", 0.0, 0.5, 0.1122], ["Ga", 0.1667, 0.8333, 0.1122], ["Ga", 0.0, 0.0, 0.1122], ["Ga", 0.1667, 0.3333, 0.1122], ["Ga", 0.3333, 0.6667, 0.1122], ["Ga", 0.3333, 0.1667, 0.1122], ["Ga", 0.5, 0.5, 0.1122], ["Ga", 0.6667, 0.8333, 0.1122], ["Ga", 0.5, 0.0, 0.1122], ["Ga", 0.6667, 0.3333, 0.1122], ["Ga", 0.8333, 0.6667, 0.1122], ["Ga", 0.8333, 0.1667, 0.1122], ["N", 0.1667, 0.6667, 0.1261], ["N", 0.3333, 1.0, 0.1261], ["N", 0.1667, 0.1667, 0.1261], ["N", 0.3333, 0.5, 0.1261], ["N", 0.5, 0.8333, 0.1261], ["N", 0.5, 0.3333, 0.1261], ["N", 0.6667, 0.6667, 0.1261], ["N", 0.8333, 1.0, 0.1261], ["N", 0.6667, 0.1667, 0.1261], ["N", 0.8333, 0.5, 0.1261], ["N", 0.0, 0.8333, 0.1261], ["N", 1.0, 0.3333, 0.1261], ["Ga", 0.1667, 0.6667, 0.1684], ["Ga", 0.3333, 1.0, 0.1684], ["Ga", 0.1667, 0.1667, 0.1684], ["Ga", 0.3333, 0.5, 0.1684], ["Ga", 0.5, 0.8333, 0.1684], ["Ga", 0.5, 0.3333, 0.1684], ["Ga", 0.6667, 0.6667, 0.1684], ["Ga", 0.8333, 1.0, 0.1684], ["Ga", 0.6667, 0.1667, 0.1684], ["Ga", 0.8333, 0.5, 0.1684], ["Ga", 0.0, 0.8333, 0.1684], ["Ga", 1.0, 0.3333, 0.1684], ["N", 0.0, 0.5, 0.1822], ["N", 0.1667, 0.8333, 0.1822], ["N", 0.0, 0.0, 0.1822], ["N", 0.1667, 0.3333, 0.1822], ["N", 0.3333, 0.6667, 0.1822], ["N", 0.3333, 0.1667, 0.1822], ["N", 0.5, 0.5, 0.1822], ["N", 0.6667, 0.8333, 0.1822], ["N", 0.5, 0.0, 0.1822], ["N", 0.6667, 0.3333, 0.1822], ["N", 0.8333, 0.6667, 0.1822], ["N", 0.8333, 0.1667, 0.1822], ["Ga", 0.0, 0.5, 0.2245], ["Ga", 0.1667, 0.8333, 0.2245], ["Ga", 0.0, 0.0, 0.2245], ["Ga", 0.1667, 0.3333, 0.2245], ["Ga", 0.3333, 0.6667, 0.2245], ["Ga", 0.3333, 0.1667, 0.2245], ["Ga", 0.5, 0.5, 0.2245], ["Ga", 0.6667, 0.8333, 0.2245], ["Ga", 0.5, 0.0, 0.2245], ["Ga", 0.6667, 0.3333, 0.2245], ["Ga", 0.8333, 0.6667, 0.2245], ["Ga", 0.8333, 0.1667, 0.2245], ["N", 0.1667, 0.6667, 0.2383], ["N", 0.3333, 1.0, 0.2383], ["N", 0.1667, 0.1667, 0.2383], ["N", 0.3333, 0.5, 0.2383], ["N", 0.5, 0.8333, 0.2383], ["N", 0.5, 0.3333, 0.2383], ["N", 0.6667, 0.6667, 0.2383], ["N", 0.8333, 1.0, 0.2383], ["N", 0.6667, 0.1667, 0.2383], ["N", 0.8333, 0.5, 0.2383], ["N", 0.0, 0.8333, 0.2383], ["N", 1.0, 0.3333, 0.2383], ["H", 0.3333, 1.0, 0.2604], ["H", 0.1667, 0.1667, 0.2604], ["H", 0.3333, 0.5, 0.2604], ["H", 0.5, 0.8333, 0.2604], ["H", 0.6667, 0.6667, 0.2604], ["H", 0.6667, 0.1667, 0.2604], ["H", 0.8333, 0.5, 0.2604], ["H", 0.0, 0.8333, 0.2604], ["H", 1.0, 0.3333, 0.2604], ["N", 0.0481, 0.5357, 0.6496], ["Zr", 0.1348, 0.9278, 0.7271], ["O", 0.1774, 0.6465, 0.84], ["O", 0.1908, 0.5478, 0.7041], ["O", 0.0386, 0.1662, 0.7906], ["N", 0.6001, 0.2014, 0.8542], ["N", 0.5403, 0.0464, 0.9589], ["Al", 0.8203, 0.6832, 0.7112], ["N", 0.8299, 0.8433, 0.7011], ["Al", 0.3019, 0.2835, 0.7282], ["O", 0.7532, 0.272, 0.6932], ["O", 0.3938, 0.3056, 0.8683], ["O", 0.5285, 0.7639, 0.6998], ["O", 0.0357, 0.2843, 0.6837], ["N", 0.8285, 0.4448, 0.8373], ["Zr", 0.3466, 0.6706, 0.8607], ["O", 0.1914, 0.3474, 0.6433], ["O", 0.5105, 0.1808, 0.7989], ["N", 0.3366, 0.1735, 0.9563], ["O", 0.2888, 0.8882, 0.7396], ["Al", 0.8337, 0.8071, 0.7698], ["N", 0.3015, 0.7154, 0.9035], ["O", 0.5549, 0.308, 0.9137], ["Al", 0.4582, 0.1935, 0.8789], ["O", 0.4492, 0.2926, 0.7444], ["O", 0.5149, 0.2405, 0.6855], ["Al", 0.423, 0.9091, 0.898], ["N", 0.3305, 0.653, 0.9602], ["O", 0.0101, 0.4782, 0.9614], ["O", 0.4705, 0.9069, 0.7922], ["O", 0.2189, 0.0134, 0.6914], ["O", 0.0336, 0.2443, 0.9085], ["N", 0.7144, 0.3223, 0.7483], ["Zr", 0.8923, 0.1324, 0.8239], ["O", 0.2995, 0.4621, 0.8542], ["Al", 0.6657, 0.7617, 0.8261], ["O", 0.2336, 0.8733, 0.8012], ["Al", 0.121, 0.2005, 0.6671], ["Al", 0.8144, 0.8023, 0.9436], ["N", 0.3895, 0.379, 0.8033], ["Al", 0.6697, 0.6847, 0.8791], ["O", 0.7505, 0.0349, 0.6939], ["O", 0.2831, 0.2856, 0.6899], ["Zr", 0.4668, 0.6449, 0.9319], ["Al", 0.8484, 0.8605, 0.6623], ["Al", 0.4255, 0.316, 0.667], ["O", 0.0064, 0.7271, 0.7108], ["Zr", 0.06, 0.7075, 0.667], ["Al", 0.6166, 0.9057, 0.778], ["O", 0.8432, 0.1684, 0.9543], ["Al", 0.8594, 0.3424, 0.9446], ["N", 0.3787, 0.0429, 0.9072], ["Al", 0.3128, 0.8309, 0.7734], ["N", 0.8649, 0.7013, 0.6487], ["Al", 0.33, 0.3371, 0.9483], ["N", 0.9841, 0.9867, 0.9518], ["Al", 0.6533, 0.951, 0.8713], ["O", 0.672, 0.4404, 0.7952], ["Zr", 0.3415, 0.7452, 0.7125], ["N", 0.6724, 0.8363, 0.6474], ["Al", 0.4881, 0.1569, 0.9385], ["O", 0.8382, 0.9515, 0.7527], ["O", 0.7833, 0.2137, 0.7983], ["N", 0.1805, 0.4542, 0.7931], ["O", 0.6879, 0.3721, 0.6419], ["O", 0.6098, 0.9639, 0.9078], ["O", 0.3294, 0.4222, 0.9164], ["Al", 0.3269, 0.0001, 0.6633], ["O", 0.347, 0.6305, 0.6507], ["Al", 0.9927, 0.1171, 0.754], ["Al", 0.8724, 0.2154, 0.7004], ["O", 0.653, 0.014, 0.7476], ["O", 0.0256, 0.9033, 0.8342], ["O", 0.9463, 0.646, 0.804], ["Al", 0.7628, 0.194, 0.7582], ["Zr", 0.8263, 0.5141, 0.7621], ["O", 0.8176, 0.658, 0.9621], ["Al", 0.4519, 0.4431, 0.8424], ["O", 0.3091, 0.0541, 0.8503], ["N", 0.9373, 0.242, 0.7399], ["Zr", 0.2013, 0.2975, 0.8836], ["N", 0.5283, 0.5065, 0.652], ["Al", 0.1454, 0.0412, 0.854], ["O", 0.02, 0.8749, 0.7696], ["Al", 0.195, 0.3045, 0.8092], ["Zr", 0.4308, 0.0087, 0.8275], ["Zr", 0.1197, 0.4448, 0.7478], ["O", 0.1581, 0.2913, 0.9623], ["O", 0.7791, 0.6587, 0.7486], ["O", 0.5784, 0.7416, 0.764], ["Zr", 0.1884, 0.9987, 0.9311], ["O", 0.3386, 0.1659, 0.6439], ["Zr", 0.0335, 0.5075, 0.8157], ["Al", 0.49, 0.3129, 0.7816], ["O", 0.1414, 0.1255, 0.7374], ["Al", 0.5186, 0.6728, 0.6637], ["O", 0.2989, 0.4286, 0.7441], ["O", 0.5068, 0.6706, 0.8886], ["O", 0.3012, 0.6766, 0.7571], ["Al", 0.7743, 0.577, 0.8232], ["N", 0.6379, 0.5793, 0.8467], ["O", 0.4839, 0.4907, 0.9607], ["O", 0.7269, 0.9415, 0.8089], ["Al", 0.0042, 0.1636, 0.9423], ["O", 0.7806, 0.161, 0.6447], ["N", 0.165, 0.8287, 0.9546], ["Al", 0.6586, 0.9941, 0.9447], ["O", 0.7753, 0.7306, 0.8036], ["N", 0.852, 0.4187, 0.9098], ["O", 0.1225, 0.1879, 0.8415], ["Al", 0.7153, 0.8995, 0.7194], ["Al", 0.6771, 0.2896, 0.8176], ["O", 0.9995, 0.0315, 0.6492], ["O", 0.7145, 0.3501, 0.9616], ["O", 0.7267, 0.8479, 0.8606], ["Al", 0.6464, 0.3324, 0.7127], ["Al", 0.6621, 0.9917, 0.6598], ["O", 0.7961, 0.1132, 0.8623], ["Zr", 0.1753, 0.6587, 0.9394], ["O", 0.276, 0.8206, 0.6831], ["N", 0.5108, 0.0294, 0.651], ["N", 0.7491, 0.681, 0.9121], ["Zr", 0.4003, 0.5686, 0.7817], ["O", 0.1805, 0.874, 0.641], ["O", 0.478, 0.6761, 0.8202], ["N", 0.6629, 0.8312, 0.9555], ["O", 0.0101, 0.5224, 0.7674], ["Al", 0.1581, 0.47, 0.666], ["Al", 0.0586, 0.8323, 0.8043], ["Zr", 0.725, 0.4931, 0.9274], ["O", 0.9864, 0.3334, 0.8414], ["N", 0.4736, 0.8938, 0.8584], ["Al", 0.6479, 0.2186, 0.6614], ["Al", 0.7087, 0.527, 0.6605], ["O", 0.1452, 0.0795, 0.8919], ["Zr", 0.8159, 0.3157, 0.8698], ["N", 0.719, 0.5089, 0.699]]}, "structure_after_r2scan": {"lattice_angstrom": [[9.567, 5.524, 0.0], [-9.567, 5.524, 0.0], [0.0, 0.0, 46.278]], "sites_fractional": [["Ga", 0.0047, 0.5053, 0.6091], ["Ga", 0.1704, 0.8397, 0.6026], ["Ga", 0.0031, 0.0082, 0.607], ["Ga", 0.17, 0.3385, 0.6042], ["Ga", 0.3344, 0.6652, 0.6094], ["Ga", 0.3353, 0.1689, 0.6045], ["Ga", 0.5029, 0.5013, 0.6093], ["Ga", 0.6664, 0.8327, 0.6061], ["Ga", 0.5003, 0.0061, 0.6083], ["Ga", 0.6728, 0.3437, 0.6019], ["Ga", 0.842, 0.6767, 0.6069], ["Ga", 0.829, 0.1694, 0.606], ["N", 0.1724, 0.67, 0.593], ["N", 0.3386, 0.0055, 0.5912], ["N", 0.1679, 0.1698, 0.5922], ["N", 0.3394, 0.5046, 0.5928], ["N", 0.4983, 0.8357, 0.5941], ["N", 0.5005, 0.3382, 0.5919], ["N", 0.6686, 0.6666, 0.5929], ["N", 0.8344, 0.0034, 0.5929], ["N", 0.6646, 0.1707, 0.5912], ["N", 0.8439, 0.511, 0.5919], ["N", 0.0031, 0.8433, 0.5917], ["N", 0.999, 0.336, 0.5932], ["Ga", 0.1679, 0.666, 0.5507], ["Ga", 0.3353, 0.0011, 0.5496], ["Ga", 0.1662, 0.1664, 0.55], ["Ga", 0.3356, 0.5018, 0.5506], ["Ga", 0.4988, 0.8334, 0.5513], ["Ga", 0.4996, 0.3348, 0.5499], ["Ga", 0.6665, 0.6659, 0.5508], ["Ga", 0.8335, 0.0003, 0.5505], ["Ga", 0.6657, 0.166, 0.5497], ["Ga", 0.8365, 0.5028, 0.5501], ["Ga", 0.9994, 0.8345, 0.5499], ["Ga", 0.9991, 0.334, 0.5507], ["N", 0.0, 0.5, 0.5363], ["N", 0.1667, 0.8333, 0.5363], ["N", 0.0, 0.0, 0.5363], ["N", 0.1667, 0.3333, 0.5363], ["N", 0.3333, 0.6667, 0.5363], ["N", 0.3333, 0.1667, 0.5363], ["N", 0.5, 0.5, 0.5363], ["N", 0.6667, 0.8333, 0.5363], ["N", 0.5, 0.0, 0.5363], ["N", 0.6667, 0.3333, 0.5363], ["N", 0.8333, 0.6667, 0.5363], ["N", 0.8333, 0.1667, 0.5363], ["Ga", 0.0, 0.5, 0.494], ["Ga", 0.1667, 0.8333, 0.494], ["Ga", 0.0, 0.0, 0.494], ["Ga", 0.1667, 0.3333, 0.494], ["Ga", 0.3333, 0.6667, 0.494], ["Ga", 0.3333, 0.1667, 0.494], ["Ga", 0.5, 0.5, 0.494], ["Ga", 0.6667, 0.8333, 0.494], ["Ga", 0.5, 0.0, 0.494], ["Ga", 0.6667, 0.3333, 0.494], ["Ga", 0.8333, 0.6667, 0.494], ["Ga", 0.8333, 0.1667, 0.494], ["N", 0.1667, 0.6667, 0.4802], ["N", 0.3333, 1.0, 0.4802], ["N", 0.1667, 0.1667, 0.4802], ["N", 0.3333, 0.5, 0.4802], ["N", 0.5, 0.8333, 0.4802], ["N", 0.5, 0.3333, 0.4802], ["N", 0.6667, 0.6667, 0.4802], ["N", 0.8333, 1.0, 0.4802], ["N", 0.6667, 0.1667, 0.4802], ["N", 0.8333, 0.5, 0.4802], ["N", 0.0, 0.8333, 0.4802], ["N", 1.0, 0.3333, 0.4802], ["Ga", 0.1667, 0.6667, 0.4379], ["Ga", 0.3333, 1.0, 0.4379], ["Ga", 0.1667, 0.1667, 0.4379], ["Ga", 0.3333, 0.5, 0.4379], ["Ga", 0.5, 0.8333, 0.4379], ["Ga", 0.5, 0.3333, 0.4379], ["Ga", 0.6667, 0.6667, 0.4379], ["Ga", 0.8333, 1.0, 0.4379], ["Ga", 0.6667, 0.1667, 0.4379], ["Ga", 0.8333, 0.5, 0.4379], ["Ga", 0.0, 0.8333, 0.4379], ["Ga", 1.0, 0.3333, 0.4379], ["N", 0.0, 0.5, 0.4241], ["N", 0.1667, 0.8333, 0.4241], ["N", 0.0, 0.0, 0.4241], ["N", 0.1667, 0.3333, 0.4241], ["N", 0.3333, 0.6667, 0.4241], ["N", 0.3333, 0.1667, 0.4241], ["N", 0.5, 0.5, 0.4241], ["N", 0.6667, 0.8333, 0.4241], ["N", 0.5, 0.0, 0.4241], ["N", 0.6667, 0.3333, 0.4241], ["N", 0.8333, 0.6667, 0.4241], ["N", 0.8333, 0.1667, 0.4241], ["Ga", 0.0, 0.5, 0.3818], ["Ga", 0.1667, 0.8333, 0.3818], ["Ga", 0.0, 0.0, 0.3818], ["Ga", 0.1667, 0.3333, 0.3818], ["Ga", 0.3333, 0.6667, 0.3818], ["Ga", 0.3333, 0.1667, 0.3818], ["Ga", 0.5, 0.5, 0.3818], ["Ga", 0.6667, 0.8333, 0.3818], ["Ga", 0.5, 0.0, 0.3818], ["Ga", 0.6667, 0.3333, 0.3818], ["Ga", 0.8333, 0.6667, 0.3818], ["Ga", 0.8333, 0.1667, 0.3818], ["N", 0.1667, 0.6667, 0.368], ["N", 0.3333, 1.0, 0.368], ["N", 0.1667, 0.1667, 0.368], ["N", 0.3333, 0.5, 0.368], ["N", 0.5, 0.8333, 0.368], ["N", 0.5, 0.3333, 0.368], ["N", 0.6667, 0.6667, 0.368], ["N", 0.8333, 1.0, 0.368], ["N", 0.6667, 0.1667, 0.368], ["N", 0.8333, 0.5, 0.368], ["N", 0.0, 0.8333, 0.368], ["N", 1.0, 0.3333, 0.368], ["H", 0.3333, 1.0, 0.3459], ["H", 0.1667, 0.1667, 0.3459], ["H", 0.3333, 0.5, 0.3459], ["H", 0.5, 0.8333, 0.3459], ["H", 0.6667, 0.6667, 0.3459], ["H", 0.6667, 0.1667, 0.3459], ["H", 0.8333, 0.5, 0.3459], ["H", 0.0, 0.8333, 0.3459], ["H", 1.0, 0.3333, 0.3459], ["Ga", 0.9997, 0.4953, 0.0015], ["Ga", 0.1636, 0.8294, 0.9972], ["Ga", 0.995, 0.9911, 0.9962], ["Ga", 0.1615, 0.3243, 0.0025], ["Ga", 0.3341, 0.6632, 0.9996], ["Ga", 0.3279, 0.1578, 0.9994], ["Ga", 0.4988, 0.4956, 0.002], ["Ga", 0.6595, 0.8273, 0.9985], ["Ga", 0.498, 0.0011, 0.9986], ["Ga", 0.6699, 0.3311, 0.0018], ["Ga", 0.8316, 0.6608, 0.0012], ["Ga", 0.8284, 0.1605, 0.0016], ["N", 0.1658, 0.664, 0.0132], ["N", 0.3292, 0.9942, 0.0134], ["N", 0.1609, 0.1557, 0.0141], ["N", 0.3296, 0.4932, 0.0144], ["N", 0.4979, 0.8327, 0.0136], ["N", 0.4988, 0.327, 0.0135], ["N", 0.6637, 0.6636, 0.0142], ["N", 0.8309, 0.9947, 0.0126], ["N", 0.6674, 0.1649, 0.0151], ["N", 0.8354, 0.4981, 0.0151], ["N", 0.9985, 0.8305, 0.013], ["N", 0.9959, 0.3265, 0.0144], ["Ga", 0.1672, 0.6676, 0.0556], ["Ga", 0.3328, 0.9988, 0.0555], ["Ga", 0.1656, 0.1638, 0.0559], ["Ga", 0.3329, 0.4999, 0.0564], ["Ga", 0.5001, 0.8339, 0.0556], ["Ga", 0.4994, 0.3319, 0.0561], ["Ga", 0.6665, 0.6671, 0.0562], ["Ga", 0.8336, 0.9988, 0.0554], ["Ga", 0.6665, 0.1659, 0.0566], ["Ga", 0.8339, 0.5003, 0.0568], ["Ga", 0.0009, 0.8342, 0.0553], ["Ga", 0.9993, 0.3324, 0.0567], ["N", 0.0, 0.5, 0.07], ["N", 0.1667, 0.8333, 0.07], ["N", 0.0, 0.0, 0.07], ["N", 0.1667, 0.3333, 0.07], ["N", 0.3333, 0.6667, 0.07], ["N", 0.3333, 0.1667, 0.07], ["N", 0.5, 0.5, 0.07], ["N", 0.6667, 0.8333, 0.07], ["N", 0.5, 0.0, 0.07], ["N", 0.6667, 0.3333, 0.07], ["N", 0.8333, 0.6667, 0.07], ["N", 0.8333, 0.1667, 0.07], ["Ga", 0.0, 0.5, 0.1122], ["Ga", 0.1667, 0.8333, 0.1122], ["Ga", 0.0, 0.0, 0.1122], ["Ga", 0.1667, 0.3333, 0.1122], ["Ga", 0.3333, 0.6667, 0.1122], ["Ga", 0.3333, 0.1667, 0.1122], ["Ga", 0.5, 0.5, 0.1122], ["Ga", 0.6667, 0.8333, 0.1122], ["Ga", 0.5, 0.0, 0.1122], ["Ga", 0.6667, 0.3333, 0.1122], ["Ga", 0.8333, 0.6667, 0.1122], ["Ga", 0.8333, 0.1667, 0.1122], ["N", 0.1667, 0.6667, 0.1261], ["N", 0.3333, 1.0, 0.1261], ["N", 0.1667, 0.1667, 0.1261], ["N", 0.3333, 0.5, 0.1261], ["N", 0.5, 0.8333, 0.1261], ["N", 0.5, 0.3333, 0.1261], ["N", 0.6667, 0.6667, 0.1261], ["N", 0.8333, 1.0, 0.1261], ["N", 0.6667, 0.1667, 0.1261], ["N", 0.8333, 0.5, 0.1261], ["N", 0.0, 0.8333, 0.1261], ["N", 1.0, 0.3333, 0.1261], ["Ga", 0.1667, 0.6667, 0.1684], ["Ga", 0.3333, 1.0, 0.1684], ["Ga", 0.1667, 0.1667, 0.1684], ["Ga", 0.3333, 0.5, 0.1684], ["Ga", 0.5, 0.8333, 0.1684], ["Ga", 0.5, 0.3333, 0.1684], ["Ga", 0.6667, 0.6667, 0.1684], ["Ga", 0.8333, 1.0, 0.1684], ["Ga", 0.6667, 0.1667, 0.1684], ["Ga", 0.8333, 0.5, 0.1684], ["Ga", 0.0, 0.8333, 0.1684], ["Ga", 1.0, 0.3333, 0.1684], ["N", 0.0, 0.5, 0.1822], ["N", 0.1667, 0.8333, 0.1822], ["N", 0.0, 0.0, 0.1822], ["N", 0.1667, 0.3333, 0.1822], ["N", 0.3333, 0.6667, 0.1822], ["N", 0.3333, 0.1667, 0.1822], ["N", 0.5, 0.5, 0.1822], ["N", 0.6667, 0.8333, 0.1822], ["N", 0.5, 0.0, 0.1822], ["N", 0.6667, 0.3333, 0.1822], ["N", 0.8333, 0.6667, 0.1822], ["N", 0.8333, 0.1667, 0.1822], ["Ga", 0.0, 0.5, 0.2245], ["Ga", 0.1667, 0.8333, 0.2245], ["Ga", 0.0, 0.0, 0.2245], ["Ga", 0.1667, 0.3333, 0.2245], ["Ga", 0.3333, 0.6667, 0.2245], ["Ga", 0.3333, 0.1667, 0.2245], ["Ga", 0.5, 0.5, 0.2245], ["Ga", 0.6667, 0.8333, 0.2245], ["Ga", 0.5, 0.0, 0.2245], ["Ga", 0.6667, 0.3333, 0.2245], ["Ga", 0.8333, 0.6667, 0.2245], ["Ga", 0.8333, 0.1667, 0.2245], ["N", 0.1667, 0.6667, 0.2383], ["N", 0.3333, 1.0, 0.2383], ["N", 0.1667, 0.1667, 0.2383], ["N", 0.3333, 0.5, 0.2383], ["N", 0.5, 0.8333, 0.2383], ["N", 0.5, 0.3333, 0.2383], ["N", 0.6667, 0.6667, 0.2383], ["N", 0.8333, 1.0, 0.2383], ["N", 0.6667, 0.1667, 0.2383], ["N", 0.8333, 0.5, 0.2383], ["N", 0.0, 0.8333, 0.2383], ["N", 1.0, 0.3333, 0.2383], ["H", 0.3333, 1.0, 0.2604], ["H", 0.1667, 0.1667, 0.2604], ["H", 0.3333, 0.5, 0.2604], ["H", 0.5, 0.8333, 0.2604], ["H", 0.6667, 0.6667, 0.2604], ["H", 0.6667, 0.1667, 0.2604], ["H", 0.8333, 0.5, 0.2604], ["H", 0.0, 0.8333, 0.2604], ["H", 1.0, 0.3333, 0.2604], ["N", 0.0398, 0.5303, 0.6497], ["Zr", 0.1283, 0.9257, 0.7285], ["O", 0.1542, 0.632, 0.839], ["O", 0.175, 0.5401, 0.7043], ["O", 0.0105, 0.1421, 0.7921], ["N", 0.5765, 0.1837, 0.8549], ["N", 0.5298, 0.0412, 0.9594], ["Al", 0.8161, 0.6795, 0.7121], ["N", 0.8141, 0.8324, 0.7011], ["Al", 0.2757, 0.2704, 0.7293], ["O", 0.7538, 0.2678, 0.6917], ["O", 0.3723, 0.2912, 0.8691], ["O", 0.5139, 0.7507, 0.7003], ["O", 0.0253, 0.2731, 0.6852], ["N", 0.803, 0.4265, 0.8371], ["Zr", 0.3173, 0.6546, 0.8614], ["O", 0.1774, 0.3397, 0.6439], ["O", 0.4825, 0.1629, 0.8003], ["N", 0.3227, 0.1605, 0.9572], ["O", 0.2767, 0.879, 0.7407], ["Al", 0.819, 0.794, 0.7711], ["N", 0.2609, 0.7067, 0.9013], ["O", 0.5372, 0.2972, 0.9151], ["Al", 0.4346, 0.1771, 0.8787], ["O", 0.4072, 0.2646, 0.7479], ["O", 0.5134, 0.2382, 0.6852], ["Al", 0.3976, 0.8948, 0.8977], ["N", 0.3338, 0.6516, 0.9591], ["O", 0.0038, 0.4721, 0.9611], ["O", 0.4477, 0.89, 0.7933], ["O", 0.2147, 0.0081, 0.6926], ["O", 0.0166, 0.2358, 0.91], ["N", 0.6883, 0.3029, 0.7476], ["Zr", 0.8624, 0.1156, 0.824], ["O", 0.2729, 0.4462, 0.8557], ["Al", 0.64, 0.7432, 0.8268], ["O", 0.2109, 0.8583, 0.8022], ["Al", 0.1122, 0.1931, 0.6678], ["Al", 0.8015, 0.7939, 0.9442], ["N", 0.3604, 0.3624, 0.805], ["Al", 0.6412, 0.667, 0.8797], ["O", 0.7333, 0.0231, 0.6946], ["O", 0.2732, 0.2781, 0.6906], ["Zr", 0.47, 0.6297, 0.9331], ["Al", 0.8395, 0.8527, 0.6626], ["Al", 0.4172, 0.3086, 0.668], ["O", 0.0021, 0.73, 0.7112], ["Zr", 0.0528, 0.7007, 0.668], ["Al", 0.5904, 0.8844, 0.7784], ["O", 0.8366, 0.1652, 0.9564], ["Al", 0.8518, 0.3364, 0.9444], ["N", 0.3611, 0.0327, 0.9077], ["Al", 0.2907, 0.8168, 0.7746], ["N", 0.8596, 0.6962, 0.6486], ["Al", 0.3196, 0.324, 0.9489], ["N", 0.974, 0.9788, 0.9525], ["Al", 0.6293, 0.9342, 0.872], ["O", 0.6421, 0.4211, 0.796], ["Zr", 0.329, 0.7345, 0.7144], ["N", 0.6638, 0.8285, 0.6475], ["Al", 0.4708, 0.1435, 0.9386], ["O", 0.8113, 0.931, 0.7537], ["O", 0.7525, 0.1928, 0.7986], ["N", 0.1481, 0.4306, 0.7933], ["O", 0.6857, 0.3683, 0.6416], ["O", 0.5842, 0.9443, 0.9086], ["O", 0.3175, 0.4062, 0.917], ["Al", 0.3199, 0.992, 0.6644], ["O", 0.3408, 0.6238, 0.6501], ["Al", 0.9661, 0.0975, 0.7552], ["Al", 0.861, 0.2007, 0.7013], ["O", 0.6264, 0.9926, 0.7478], ["O", 0.0021, 0.8821, 0.8363], ["O", 0.9215, 0.6305, 0.8044], ["Al", 0.7338, 0.1732, 0.7584], ["Zr", 0.7936, 0.4928, 0.7631], ["O", 0.8121, 0.6536, 0.962], ["Al", 0.426, 0.4291, 0.8433], ["O", 0.2854, 0.0384, 0.8514], ["N", 0.9123, 0.2234, 0.7412], ["Zr", 0.1818, 0.2827, 0.8848], ["N", 0.5223, 0.4994, 0.6527], ["Al", 0.1206, 0.0238, 0.8553], ["O", 0.0046, 0.8676, 0.7711], ["Al", 0.1656, 0.284, 0.8104], ["Zr", 0.4062, 0.9911, 0.8284], ["Zr", 0.0936, 0.4291, 0.7484], ["O", 0.1495, 0.2836, 0.9628], ["O", 0.7663, 0.6497, 0.7488], ["O", 0.5423, 0.718, 0.7645], ["Zr", 0.1741, 0.9865, 0.932], ["O", 0.3305, 0.1602, 0.6445], ["Zr", 0.0071, 0.4913, 0.8156], ["Al", 0.4571, 0.2925, 0.7837], ["O", 0.1129, 0.1117, 0.7366], ["Al", 0.5096, 0.6651, 0.6642], ["O", 0.2738, 0.4163, 0.7444], ["O", 0.4787, 0.6547, 0.8898], ["O", 0.2704, 0.6592, 0.7586], ["Al", 0.7494, 0.5601, 0.824], ["N", 0.6137, 0.5627, 0.8476], ["O", 0.4773, 0.4759, 0.9613], ["O", 0.7001, 0.9212, 0.8095], ["Al", 0.9932, 0.1558, 0.9435], ["O", 0.7715, 0.1497, 0.6442], ["N", 0.1566, 0.8214, 0.9556], ["Al", 0.6375, 0.9777, 0.945], ["O", 0.749, 0.7126, 0.804], ["N", 0.8324, 0.4061, 0.9097], ["O", 0.0992, 0.1708, 0.843], ["Al", 0.6966, 0.8842, 0.7194], ["Al", 0.6496, 0.2715, 0.8182], ["O", 0.9924, 0.0249, 0.6496], ["O", 0.7127, 0.35, 0.9625], ["O", 0.7006, 0.8296, 0.8615], ["Al", 0.6516, 0.3273, 0.7106], ["Al", 0.6515, 0.9823, 0.66], ["O", 0.7719, 0.0959, 0.8632], ["Zr", 0.1693, 0.6532, 0.94], ["O", 0.2703, 0.8127, 0.6842], ["N", 0.5032, 0.024, 0.6509], ["N", 0.7099, 0.6625, 0.9144], ["Zr", 0.3708, 0.5503, 0.7831], ["O", 0.1741, 0.8665, 0.6417], ["O", 0.4518, 0.6565, 0.8217], ["N", 0.6549, 0.8249, 0.9567], ["O", 0.9767, 0.4991, 0.7676], ["Al", 0.1446, 0.4608, 0.6668], ["Al", 0.0365, 0.8162, 0.8057], ["Zr", 0.7065, 0.4785, 0.9283], ["O", 0.9591, 0.3155, 0.8412], ["N", 0.4506, 0.8774, 0.8591], ["Al", 0.6449, 0.2126, 0.6604], ["Al", 0.7044, 0.5218, 0.6609], ["O", 0.1237, 0.0638, 0.8931], ["Zr", 0.7914, 0.2993, 0.8701], ["N", 0.7247, 0.5057, 0.6991]]}, "definitions": "The barrier for holes is the channel's valence edge less the insulator's, and that for electrons is the insulator's conduction edge less the channel's. By our own rule, the glass's valence edge passes over one filled level for every 20 anions, which in oxides usually puts it 0.2 to 0.7 eV under the highest, and with nitrogen can put it further. Its conduction edge passes over up to as many empty levels that are spread over fewer than ten atoms.", "run_times": ["r²SCAN and HSE06 on the channel's crystal (4 atoms): 11 s on 16 vCPUs (Intel Xeon).", "melt, quench and vibrations of the glass with PET-MAD, 6 runs (122 atoms): 2,554 to 2,665 s each on 4 vCPUs (AMD EPYC).", "r²SCAN relaxation of the glass in the DFT code, 6 runs (122 atoms): 115 to 336 s each on 16 vCPUs (AMD EPYC, Intel Xeon).", "levels of the glass in the DFT code, once with HSE06 and twice with dielectric-dependent PBE0, 6 runs (122 atoms): 195 to 319 s each on 16 vCPUs (AMD EPYC, Intel Xeon).", "melt and quench of the insulator on the channel with PET-MAD, 10 runs (305 atoms): 1,423 to 2,037 s each on 16 vCPUs (AMD EPYC).", "r²SCAN relaxation of the stack in the DFT code, 10 runs (395 atoms): 333 to 900 s each on 16 vCPUs (AMD EPYC, Intel Xeon)."]}